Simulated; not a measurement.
{"film": "amorphous In–Zn oxide (In:Zn = 1:1)", "defect": "one added F", "method": "Plane-wave PAW DFT in our DFT code, at the one k-point (¼, ¼, ¼) and at the film's own fixed lattice. r²SCAN found the structures, with the middle of a smooth cutoff at 330 eV in the searches and then at 540 eV. HSE06, DD-PBE0 and HISS are single points at those structures, at 510 eV. DD-PBE0 has 1/ε∞ = 0.248 of exact exchange, by the film's calculated ε∞, and HISS is a double range-separated hybrid. An even number of electrons was relaxed without spin, and then tested for a lower magnetic state in r²SCAN, but not in the hybrids. \"HSE06, relaxed\" is no single point, but has each structure converged again in HSE06. At each charge DFT relaxed starting structures about the site. Where a first round of those gave a form of the wanted sort, with an even number of electrons, a learned potential proposed more. The lowest form of that sort was taken, which needn't be the lowest in the cell. Where hops were searched, it then settled, step by step, into any lower minimum that it reaches with its charge kept, either over less than 0.2 eV or, if that minimum is no hop away, by a way no higher than its lowest hop. The film wasn't annealed about it. Only the ion F⁻ was searched, between the film's atoms or in the place of an O that it pushes out. The first starts lay within about 3.5 Å of the chosen O, and were followed wherever they relaxed to. A formation energy has the Fermi level at the same method's conduction edge, counts F from ½F₂ at rest, and has Kumagai and Oba's correction for a charge's images. A site that has no such form, as one that traps nothing, has no value. Two sites that lead to one form count once. Each quantity is over the sites that have it in all the methods shown, if there are at least four, and a method that lacks over a fifth of its sites isn't shown. Any groups are by the metals about the defect's anion, or for a level or a filling about the O that was taken out.", "film's_making": "The film is modelled by 7 cubic, periodic and stoichiometric cells of 162 atoms, with no surface and no hydrogen of their own. A learned potential cooled each from a melt, at 10 K/ps from 1,900 to 700 K, at no pressure. 5 more of this film's cells were dropped for beginning to crystallise. r²SCAN relaxed the cells to zero pressure, though a cube keeps a shear stress of about 1 GPa, and aged them: it put a vacancy (neutral, and +2) or a proton at each O, or a hydride beside each metal atom, relaxed, undid that and relaxed again, and kept any form that was over 0.04 eV lower with no O–O or metal–metal bond. A wider search can still find lower ones. A sputtered or ALD film isn't made so, and its structure may differ.", "known_errors": {"levels": "At 30 sites of ten such defects in three compositions, r²SCAN's search was repeated with up to twice the starts and other random shakes. Of their 55 forms, 51 kept their energy within 0.05 eV. The other four differed by 0.3 to 0.5 eV (20 to 35% of r²SCAN's mean gap), two each way, so a search can miss a lower form. In cells four times as large, relaxed again in r²SCAN at the lower cutoff and with no new search, 55 formation energies moved by 0.13 eV, and 39 levels by 0.12 (root mean squares; both about 9% of that gap). Those of charged added O, of two holes and of two trapped electrons moved by up to 0.5. At the same structures, 16 r²SCAN levels differed in VASP by 0.04 eV, and 47 formation energies by 0.08 (root mean squares; 3 and 6% of that gap)."}, "lab_check": {"levels": "No energy or level of this defect in an amorphous film was compared with a measurement, so those and their trends with composition are unchecked. In crystals, the enthalpies of making ZnF₂ and GaF₃ from their metals' oxides and F₂, with O₂ given off, were compared with measured ones, at 298 K and with r²SCAN's harmonic modes. HSE06's were 2.5% off (0.05 eV for each F; a root mean square), within our bar of 0.2 eV, r²SCAN's and DD-PBE0's 3%, and HISS's 6%. HSE06's gap of amorphous InGaZnO₄ is 21% under measured ones, and DD-PBE0's and HISS's are 8 to 9% over."}, "density_g/cm³": 6.32, "sites": "14 in 7 cells, each an O that was chosen at random, apart from its cell's others", "of_which_had_their_hops_searched,_and_so_could_settle_lower": 13, "mean_gap_eV": {"r²SCAN": 0.9, "HSE06": 1.97, "DD-PBE0": 2.64, "HISS": 2.86, "HSE06, relaxed": 2.04}, "the formation energy at charge −1, in eV": {"sites": 13, "mean": {"r²SCAN": -2.95, "HSE06": -2.87, "DD-PBE0": -3.18, "HISS": -3.52, "HSE06, relaxed": -2.9}, "standard_deviation": {"r²SCAN": 0.25, "HSE06": 0.28, "DD-PBE0": 0.28, "HISS": 0.32, "HSE06, relaxed": 0.29}, "least": {"r²SCAN": -3.37, "HSE06": -3.35, "DD-PBE0": -3.66, "HISS": -3.99, "HSE06, relaxed": -3.44}, "most": {"r²SCAN": -2.54, "HSE06": -2.38, "DD-PBE0": -2.69, "HISS": -2.91, "HSE06, relaxed": -2.42}}}